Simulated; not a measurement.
{"formula": "Na3NpO4(OH)2", "space_group": "Fdd2", "property": "dielectric response", "method": {"name": "r²SCAN perturbation theory, at 0 K", "program": "dft", "known_error": "In our tests against measurements, in r²SCAN, electronic permittivities under 5, in transition metals' compounds, were typically 10% off (4 crystals), and static ones under 20 were 4% off (85, mostly measured at room temperature), but no tested crystal was molecular or hydrogen-bonded or had Pa or a heavier actinide."}, "notes": ["Harmonic stretches of bonds to H lie several per cent above the real ones.", "Any group that turns in the real crystal, and would add to the static permittivity, is held here in one orientation.", "The indices and the reflectance, at normal incidence, hold well below the gap and above the vibrations, and the polarisability is by Clausius and Mossotti's relation. A single permittivity is a mean over directions, and the single index and the reflectance follow from the mean electronic permittivity. The principal indices are listed lowest first, and the birefringence is their spread.", "Tensors have x along a and y in the plane of a and b, and a Born tensor is that of the atom at its site's listed position, with a row for each direction of the field. An element's sites are numbered in the structure's order.", "The listed frequencies are harmonic, at Γ and transverse, with each degenerate set given once. Stability away from Γ wasn't calculated.", "The static permittivity is for a cell that keeps its shape, so it leaves out any part from a piezoelectric strain.", "The values leave out spin–orbit coupling.", "The remaining notes are on the crystal's structure and ground state.", "Where empty 5f levels set the gap, that in r²SCAN can be far narrower than a hybrid functional's, and we haven't tested it against measurement.", "With spin–orbit coupling a gap in r²SCAN is usually too narrow, so it needn't be nearer the real one than the gap without."], "values": {"static_permittivity": 9.37, "electronic_permittivity": 2.87, "ionic_permittivity": 6.5, "refractive_index": 1.69, "principal_refractive_indices": [1.663, 1.706, 1.714], "birefringence": 0.051, "reflectance_below_the_gap": 0.066, "electronic_polarisability_Å3_per_formula_unit": 13.9, "static_permittivity_tensor": [[6.85, 0, 0], [0, 15.4, 0], [0, 0, 5.88]], "electronic_permittivity_tensor": [[2.76, 0, 0], [0, 2.94, 0], [0, 0, 2.91]], "born_charges_e": [{"site": "Na1", "mean": 1.05, "tensor": [[1.18, -0.02, 0], [0.07, 0.72, 0], [0, 0, 1.25]]}, {"site": "Na2", "mean": 1.17, "tensor": [[1.19, -0.06, -0.09], [0.01, 1.23, 0], [0.1, 0.09, 1.09]]}, {"site": "Np", "mean": 4.48, "tensor": [[3.92, 0.58, 0], [0.74, 4.46, 0], [0, 0, 5.05]]}, {"site": "O1", "mean": -1.4, "tensor": [[-1.64, -0.7, 0.1], [-0.63, -1.58, 0.03], [0.05, 0.15, -0.97]]}, {"site": "O2", "mean": -1.46, "tensor": [[-1.18, 0.46, -0.67], [0.51, -1.42, 0.86], [-0.68, 0.85, -1.78]]}, {"site": "O3", "mean": -1.53, "tensor": [[-1.09, 0.45, 0.66], [0.5, -1.58, -0.99], [0.72, -0.95, -1.93]]}, {"site": "H", "mean": 0.46, "tensor": [[0.18, 0.11, -0.07], [-0.12, 0.77, -0.14], [0.1, -0.24, 0.44]]}], "infrared_active_frequencies_cm-1": [29, 64, 82, 84, 96, 130, 135, 140, 146, 158, 169, 171, 192, 205, 209, 215, 217, 218, 225, 236, 236, 241, 249, 258, 278, 280, 282, 305, 329, 329, 335, 345, 352, 362, 379, 391, 401, 522, 539, 575, 580, 662, 675, 719, 737, 750, 823, 828, 830, 3642, 3643, 3645], "permittivity_that_each_adds": [2.72, 0.23, 0.06, 0.5, 0.0, 0.03, 0.07, 0.01, 0.21, 0.28, 0.28, 0.02, 0.0, 0.05, 0.02, 0.16, 0.01, 0.01, 0.0, 0.03, 0.06, 0.01, 0.01, 0.22, 0.1, 0.04, 0.08, 0.01, 0.02, 0.05, 0.04, 0.02, 0.09, 0.0, 0.13, 0.01, 0.24, 0.0, 0.0, 0.01, 0.05, 0.18, 0.31, 0.03, 0.0, 0.05, 0.0, 0.0, 0.03, 0.0, 0.0, 0.01], "other_optical_frequencies_cm-1": [39, 135, 163, 186, 213, 219, 234, 280, 326, 335, 360, 393, 683, 698, 746, 830, 3665], "highest_polar_longitudinal_frequency_cm-1": 3665}, "structure": {"cell": {"a": 5.927, "b": 20.072, "c": 10.211}, "sites": [["Na", "8a", 0, 0, 0], ["Na", "16b", 0.0042, 0.0911, 0.3422], ["Np", "8a", 0, 0, 0.6656], ["O", "16b", 0.0579, 0.3205, 0.402], ["O", "16b", 0.1054, 0.3027, 0.7851], ["O", "16b", 0.1094, 0.3022, 0.0482], ["H", "16b", 0.0065, 0.3624, 0.3651]], "relaxed_in": "r²SCAN", "starting_structure": "a measured one from the Crystallography Open Database"}, "ground_state": {"method": "r²SCAN", "program": "dft", "energy_above_hull_meV_per_atom": 5, "magnetic_order": "none"}, "notes_on_the_results": {"notes": ["Of the 6.50 that the ions add to the mean permittivity, 2.72 comes from the vibration at 29 cm⁻¹ (kinetic energy 57% Np, 25% O and 18% Na). The polar vibrations' mean frequency, weighted by what each adds and taken over inverse squares, is 43 cm⁻¹.", "The lowest optical vibration's kinetic energy is 57% Np, 25% O and 18% Na, and the highest one's 94% H."]}, "run_times": {"this_property": ["r²SCAN DFPT Γ-point phonons, permittivity and Born charges with their ground state (24 atoms, 48 k-points, 96-point k-mesh for the field's response in a reduced basis): 11 min on 16 vCPUs (AMD EPYC)."]}}